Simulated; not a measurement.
{"formula": "PrSF", "space_group": "P4/nmm", "property": "lattice thermal conductivity", "of": {"temperature_K": 300}, "method": {"name": "the phonons' Boltzmann equation with three-phonon, four-phonon and isotope scattering, and wave-like tunnelling between branches, on forces from r²SCAN", "program": "Our DFT code, phono3py 4.13 and FourPhonon 1.3, with our own scripts for the force constants", "known_error": "In our test of r²SCAN near 300 K on 44 crystals that are bonded in three dimensions, it lay typically 13% above single crystals' measured values and 50% above polycrystals', and one in ten was off by a factor of 2."}, "notes": ["The conductivity is a mean over directions, for the perfect lattice as it is at 0 K, whether or not that survives to this temperature.", "The force constants were fitted to the forces in 108 randomly displaced supercells, with Born charges found by perturbation theory in our DFT code with r²SCAN.", "The strongest bonds set the cubic forces' share, which says little of a loosely held atom.", "The carriers' medians are weighted by the heat that each mode carries, and that of the free path needn't be the product of the other two. These medians follow whichever modes still carry the heat, so more scattering can raise them.", "Branches are counted from the lowest at each wavevector.", "The phonons' mesh has 2,025 wavevectors, and a listed mode's share of the heat is that of all its equivalent wavevectors together. The modes nearest Γ also stand for the longer waves that the mesh misses, so their shares, and those of the lowest frequencies, depend on the mesh.", "Tunnelling between branches is in the conductivity, and is left out of the shares of the heat and of the medians.", "The 4f levels of Pr, which scatter phonons and hold heat in a real crystal, are left out.", "Wavevectors q are in the reciprocal axes of the conventional cell.", "Our tests of these vibrations against measurement had no crystal with a partly filled 4f shell in the core.", "The remaining notes are on the crystal's structure and ground state.", "Pr is calculated as trivalent, with its 4f electrons held in the core, so their moment and levels are left out. Its PAW file is pslibrary's, regenerated with an added f projector that was set by agreement with VASP.", "Pr's filled 4f level can really lie above the anions' bands, and narrow the gap greatly.", "The gap in r²SCAN is typically 20 to 30% too narrow, by our tests."], "values": {"conductivity_W_per_m_K": 5.5, "conductivity_by_axis_W_per_m_K": {"a": 5.8, "b": 5.8, "c": 5.1}, "isotopically_pure_conductivity_W_per_m_K": 5.5, "conductivity_in_100_nm_grains_W_per_m_K": 3.9, "conductivity_by_axis_within_one_100_nm_grain_W_per_m_K": {"a": 4.1, "b": 4.1, "c": 3.5}, "frequency_below_which_heat_is_carried_in_100_nm_grains_cm-1": {"50%": 83, "90%": 214}, "percent_of_heat_by_the_lowest_three_branches_in_100_nm_grains": 66, "lattice_thermal_diffusivity_mm2_per_s": 2.7, "isochoric_heat_capacity_MJ_per_m3_K": 2.04, "heat_carriers": {"median_free_path_nm": 26, "median_speed_km_per_s": 2.8, "median_lifetime_ps": 8.5, "percent_of_heat_capacity_that_carries_half_the_heat": 1.6}, "frequency_below_which_heat_is_carried_cm-1": {"50%": 68, "90%": 163}, "percent_of_heat_by_frequency_cm-1": {"0 to 25": 9, "25 to 50": 24, "50 to 75": 24, "75 to 100": 16, "100 to 125": 9, "125 to 150": 5, "150 to 175": 4, "175 to 200": 1, "200 to 225": 2, "225 to 250": 2, "over 250": 5}, "percent_of_heat_by_branch": {"1": 23, "2": 22, "3": 30, "4": 6, "5": 7, "6": 3, "7 to 18": 9}, "modes_that_carry_the_most_heat": [{"branch": 3, "at": "q = (1/15, 0, 0)", "equivalent_wavevectors": 4, "frequency_cm-1": 31, "speed_km_per_s": 5.5, "lifetime_ps": 55, "percent_of_heat": 4.2}, {"branch": 3, "at": "q = (1/15, 0, 1/9)", "equivalent_wavevectors": 8, "frequency_cm-1": 42, "speed_km_per_s": 5.4, "lifetime_ps": 26, "percent_of_heat": 3.2}, {"branch": 1, "at": "q = (1/15, 0, 1/9)", "equivalent_wavevectors": 8, "frequency_cm-1": 21, "speed_km_per_s": 2.7, "lifetime_ps": 79, "percent_of_heat": 2.5}, {"branch": 3, "at": "q = (0, 0, 1/9)", "equivalent_wavevectors": 2, "frequency_cm-1": 27, "speed_km_per_s": 5.1, "lifetime_ps": 75, "percent_of_heat": 2.4}, {"branch": 3, "at": "q = (1/15, 1/15, 0)", "equivalent_wavevectors": 4, "frequency_cm-1": 45, "speed_km_per_s": 5.5, "lifetime_ps": 29, "percent_of_heat": 1.9}, {"branch": 3, "at": "q = (1/15, 1/15, 1/9)", "equivalent_wavevectors": 8, "frequency_cm-1": 53, "speed_km_per_s": 5.3, "lifetime_ps": 17, "percent_of_heat": 1.9}, {"branch": 3, "at": "q = (2/15, 1/15, 1/9)", "equivalent_wavevectors": 16, "frequency_cm-1": 74, "speed_km_per_s": 5.0, "lifetime_ps": 10, "percent_of_heat": 1.7}, {"branch": 1, "at": "q = (1/15, 0, 0)", "equivalent_wavevectors": 4, "frequency_cm-1": 17, "speed_km_per_s": 3.0, "lifetime_ps": 62, "percent_of_heat": 1.5}], "heat_capacity_weighted_anharmonic_linewidth_percent_of_frequency": 2.0, "cubic_forces_at_classical_thermal_displacements_percent_of_harmonic": 15, "four_phonon_percent_of_heat_carrying_phonons_scattering": 4, "tunnelling_percent_of_conductivity": 3}, "structure": {"origin_choice": 2, "cell": {"a": 3.988, "c": 6.969}, "sites": [["Pr", "2c", 0.25, 0.25, 0.2285], ["S", "2c", 0.25, 0.25, 0.6495], ["F", "2a", 0.75, 0.25, 0]], "relaxed_in": "r²SCAN", "starting_structure": "a measured one from the Crystallography Open Database"}, "ground_state": {"method": "r²SCAN", "program": "our DFT code", "energy_above_hull_meV_per_atom": 0, "magnetic_order_without_4f_moments": "none"}, "repeats": [{"of": "the phonons' Boltzmann equation", "report": ["Lattice thermal conductivity at 300 K: 5.29 W/(m K), as a mean over directions. phono3py solved the phonons' Boltzmann equation with three-phonon and isotope scattering, and FourPhonon's rates of four-phonon scattering. The force constants were fitted to the forces of VASP's r²SCAN in 108 randomly displaced supercells, with Born charges found by perturbation theory in our DFT code with r²SCAN. VASP repeated the displaced supercells, on our DFT code's structure, and its restoring forces differ by 1.3%. The whole fit was made again, to its forces alone.", "It is 5.50 in the plane of a and b, and 4.87 along c.", "The heat capacity is 2.05 MJ/(m³ K). In displacements as large as classical thermal motion's, the cubic forces are 15% of the harmonic ones. The strongest bonds set that figure, which says little of a loosely held atom. Over all the modes, most of which carry little heat, the phonons' widths are on average 2.0% of their frequencies. Four-phonon collisions make 5% of the scattering of those that carry the heat.", "Half of the heat is carried by phonons below 68 cm⁻¹, and nine tenths below 164, in a spectrum that reaches 402. Half is carried by free paths of over 25 nm, in modes that hold 1.6% of the heat capacity. Half is carried by phonons that are faster than 2.7 km/s, and half by those that live longer than 8.2 ps. These medians follow whichever modes still carry the heat, so more scattering can raise them.", "It would be 5% higher without four-phonon scattering, the same with one isotope of each element, and 2% lower by relaxation times, which treat every collision as resisting the flow. Tunnelling between modes gives 3% of it, or 0.16 W/(m K), which is left out of the shares of the heat above. Our own correction for the longest sound waves, which phono3py's mesh samples poorly, gives 9% of it. In grains of 100 nm, whose walls scatter every phonon, it is 3.78 W/(m K), or 71% as much. That includes 0.16 W/(m K) of tunnelling, which was calculated again with the walls' scattering added to the modes' widths.", "The 4f levels of Pr, which scatter phonons in a real crystal, are left out.", "The f projector that our DFT code uses for Pr was set by agreement with VASP, so the two codes aren't wholly independent here.", "Any Born charges are our DFT code's, and the same programs solved the Boltzmann equation for both."], "run_times": {"this_calculation": ["phono3py and FourPhonon, phonon Boltzmann transport with three-phonon scattering and randomly sampled four-phonon processes, after a fit of force constants to given forces (6 atoms, 2,025 three-phonon q-points): 4.2 min on 16 vCPUs (AMD EPYC)."]}}], "notes_on_the_results": {"notes": ["The conductivity would be 5% higher without four-phonon scattering, and 2% lower in the relaxation-time approximation.", "Our own correction for the longest sound waves, which phono3py's mesh samples poorly, gives 9% of the conductivity.", "The grains' walls are taken to scatter every phonon. The conductivity in grains includes 0.16 W/(m K) of tunnelling, which was calculated again with the walls' scattering added to the modes' widths. The values by axis within one grain include tunnelling.", "By the fitted force constants, the lowest optical mode at Γ is 94 cm⁻¹, moving the atoms mostly perpendicular to c, with 94% of its kinetic energy on Pr; and the lowest mode of the waves that double the cell, at Z, is 60 cm⁻¹, moving the atoms mostly perpendicular to c, with 84% of its kinetic energy on Pr and 10% on F. A mode can be low because its atoms are heavy, so these shares needn't show which atom is held most loosely.", "A separate calculation of its harmonic spectrum, by frozen waves, found no imaginary mode at its own wavevectors."]}, "run_times": {"this_property": ["Our DFT code, r²SCAN single point, 110 runs: from 9 s (18 atoms, 18 k-points) to 25 s (30 atoms, 16 k-points) on 4 vCPUs (AMD EPYC), summing to 29 min.", "Our DFT code, r²SCAN single point, 2 runs (30 atoms, 3×3×3 k-mesh): 12 to 16 s each on 16 vCPUs (AMD EPYC).", "Our DFT code, r²SCAN DFPT permittivity and Born charges with their ground state (6 atoms, 128 k-points, 128-point k-mesh for the field's response in a reduced basis, 480-point k-mesh for the sum of the electric susceptibility): 84 s on 4 vCPUs (AMD EPYC).", "phono3py and FourPhonon, phonon Boltzmann transport with three-phonon scattering and randomly sampled four-phonon processes, after a fit of force constants to given forces (6 atoms, 2,025 three-phonon q-points): 3.1 min on 16 vCPUs (Intel Xeon)."]}}